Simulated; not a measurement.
{"formula": "Cs2TiCl6", "space_group": "Fm-3m", "property": "Seebeck coefficient against doping and temperature", "of": {"carriers": "holes"}, "method": {"name": "Boltzmann equation at a constant relaxation time, on HSE06's bands with spin–orbit coupling, as our own script fitted them to its levels and r²SCAN's", "program": "The DFT code and BoltzTraP2 26.3.1", "known_error": "In our only tests with gaps over 1 eV in r²SCAN, on three oxides and TiCoSb, whose gaps reach 2.2 eV, it fell short of all 14 measured coefficients, typically by a third."}, "notes": ["BoltzTraP2 interpolated the bands from 32 k-points that symmetry leaves distinct, and misses further points near the edges by about 1 meV.", "Each mass is that of one parabolic band with as many holes and the same conductivity or Seebeck coefficient.", "While one sign of carrier conducts, the coefficient depends on how the relaxation time changes with energy, and not on its length. The second set of values has scattering in proportion to the density of states, which in doped crystals missed measurements by more, nearly always falling short, and sometimes had the wrong sign.", "Doping only moves the Fermi level in the static crystal's bands, which is crude at 10²¹ per cm³. Phonon drag and polarons are left out, and whether the crystal can be so doped or so heated isn't calculated.", "The remaining notes are on the crystal's structure and ground state.", "The gap of a halide in r²SCAN+rVV10 is typically 25 to 35% too narrow, by our tests."], "caution": "Some of these results are doubtful; see the notes after them.", "structure": {"cell": {"a": 10.149}, "sites": [["Cs", "8c", 0.25, 0.25, 0.25], ["Ti", "4a", 0, 0, 0], ["Cl", "24e", 0.2318, 0, 0]], "relaxed_in": "r²SCAN+rVV10", "starting_structure": "a measured one from the Crystallography Open Database"}, "values": {"net_doping_per_cm3": [1e+18, 1e+19, 1e+20, 1e+21], "seebeck_coefficient_microvolt_per_K": {"300 K": [739, 540, 344, 157], "600 K": [809, 611, 413, 216], "900 K": [847, 648, 450, 253]}, "seebeck_coefficient_with_scattering_by_density_of_states_microvolt_per_K": {"300 K": [668, 471, 280, 122], "600 K": [764, 566, 369, 177], "900 K": [810, 611, 413, 217]}, "conductivity_over_relaxation_time_1e18_per_ohm_m_s": {"300 K": [0.011, 0.11, 1.1, 11], "600 K": [0.0093, 0.093, 0.93, 8.9], "900 K": [0.0075, 0.075, 0.75, 7.2]}, "fermi_level_below_the_valence_band_top_eV": {"300 K": [-0.15, -0.09, -0.03, 0.05], "600 K": [-0.37, -0.25, -0.13, 0.0], "900 K": [-0.6, -0.42, -0.24, -0.06]}, "conductivity_mass_in_electron_masses": {"300 K": [2.5, 2.5, 2.5, 2.6], "600 K": [3.0, 3.0, 3.0, 3.2], "900 K": [3.7, 3.7, 3.8, 3.9]}, "seebeck_mass_in_electron_masses": {"300 K": [6.7, 6.7, 6.7, 6.5], "600 K": [5.8, 5.8, 5.7, 5.5], "900 K": [5.1, 5.1, 5.1, 5.0]}, "highest_power_factor_over_relaxation_time_1e10_W_per_m_K2_s": {"300 K": 26, "600 K": 42, "900 K": 46}, "doping_at_that_power_factor_per_cm3": {"300 K": 1e+21, "600 K": 1e+21, "900 K": 1e+21}, "seebeck_coefficient_at_that_power_factor_microvolt_per_K": {"300 K": 160, "600 K": 216, "900 K": 253}, "gap_of_these_bands_eV": 3.55}, "ground_state": {"method": "r²SCAN+rVV10", "program": "dft", "energy_above_hull_meV_per_atom": 0, "magnetic_order": "none"}, "notes_on_the_results": {"notes": ["The bands are r²SCAN's, corrected by a fit to HSE06's own levels at 32 k-points. Near the edges the fit misses a point that is left out of it by about 2 meV, on average.", "The bands have a gap of 3.55 eV, against a gap of 2.51 eV in r²SCAN with spin–orbit coupling.", "Within 0.3 eV of their top, the valence bands have maxima at Γ (one valley, shared by 2 bands), at Γ (one valley, 0.07 eV lower) and at Γ (one valley, shared by 2 bands, 0.12 eV lower).", "The highest power factor is sought among the dopings of 10¹⁷ to 10²¹ per cm³ that give the coefficient the carriers' own sign, and leave the Fermi level within 0.5 eV of the gap. At 600 and 900 K it is still rising at one of those limits."]}, "run_times": {"this_property": ["r²SCAN single point, 2 runs (9 atoms): 5 s (4×4×4 k-mesh) and 7 s (6×6×6 k-mesh) on 4 vCPUs (AMD EPYC).", "r²SCAN single point with band energies, 2 runs (9 atoms, 4×4×4 k-mesh): 5 s (bands at 5 k-points) and 8 s (bands at 20 k-points) on 4 vCPUs (AMD EPYC).", "r²SCAN+SOC single point with band energies, 2 runs (9 atoms, 4×4×4 k-mesh): 12 s (bands at 44 k-points) and 13 s (bands at 16 k-points) on 16 vCPUs (Intel Xeon).", "r²SCAN+SOC single point with band energies (9 atoms, 4×4×4 k-mesh, bands at 4 k-points): 19 s on 4 vCPUs (Intel Xeon).", "Gaussian-process model of a hybrid's correction to the bands, 3 runs: 1 s each on 4 vCPUs (AMD EPYC), summing to 3 s.", "HSE06+SOC single point with band energies, 2 runs (9 atoms, 3×3×3 k-mesh, light settings): 69 s (bands at 19 k-points) and 69 s (bands at 9 k-points) on 16 vCPUs (Intel Xeon).", "BoltzTraP2, band interpolation and Boltzmann transport (9 atoms, 12 bands, 32 irreducible k-points): 7 s on 4 vCPUs (AMD EPYC).", "BoltzTraP2, band interpolation and search for valleys (9 atoms, 12 bands, 32 irreducible k-points): 2 s on 4 vCPUs (AMD EPYC).", "Together these used 47 vCPU-minutes."]}}